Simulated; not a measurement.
{"material": "amorphous Ti₀.₈Hf₀.₂O₂ on monolayer WSe₂", "family": "amorphous insulators on monolayer channels", "design": {"channel": "WSe2", "host": "Ti", "guest": "Hf", "share": 0.2, "nitrogen": 0}, "what": "one periodic stack of amorphous Ti₀.₈Hf₀.₂O₂ and monolayer WSe₂, with two interfaces", "formula": "Hf8Ti32W12H8O84Se24", "method": "A stack is periodic, with one perfect trigonal prismatic sheet of 12 formula units between the two faces of a film of the insulator. The film was melted and quenched alone by the learned potential PET-MAD, with every mass set to 25 u, and four hydrogens on each face, which extra anions balance (two H₂O in an oxide). Restraints kept it within 21 Å, the anions apart, and each hydrogen on an anion near its face. That potential, with D3's dispersion, laid the sheet on the film and set the stack's height. Then r²SCAN+rVV10 relaxed its atoms for up to about eight steps at Γ, and r²SCAN at one other k-point lined up the sheet and the film's middle by the potentials at their atoms. The insulator's edges are medians over 6 cells of the glass alone, which PET-MAD quenched and r²SCAN relaxed. They are from PBE0 with 1/ε∞ of exact exchange, in one snapshot of PET-MAD's zero-point and 300 K vibrations. The sheet is cut from the 2H crystal, as r²SCAN+rVV10 relaxes that. Its edges are the free sheet's in HSE06, each moved as spin–orbit coupling moves r²SCAN's. The code is our DFT code, but for the crystal, the spin–orbit shifts and the glass's ε∞, which are VASP's.", "check_against_measurements": {"summary": "This method failed its check, against 20 barriers for holes by photoemission on MoS₂ and WS₂ of one or more layers. A change of insulator was 1.31 eV off (root mean square), where 0.5 was allowed and predicting no change gives 1.28. The values were 1.0 eV off, and the worst, one each of TiO₂ and ZnO, 2.5 eV. Three changes of channel on silica were 0.95 eV off, against 0.57. Six conduction edges by internal photoemission were from 0.4 eV too low to 1.4 eV too high. These figures are from before hydrogen was tethered to the anions in the melt. The channel's gap, which the barrier for electrons subtracts, is unchecked, as are the density, the permittivity and the bonds.", "properties": {}}, "caveats": ["The barriers rest on the dipoles of the film's faces, which the potential and the assumed amount of hydrogen set, and the standard errors leave that out. The potential feels no long-range field, and nothing keeps a film unpolarised. So a stack's barriers are for the film's middle, between faces whose own can differ by 2 eV. An insulator that is grown on a sheet may meet it quite differently, and its screening of the sheet's gap isn't included.", "A stack has a gap if r²SCAN gives it over 0.3 eV at its one k-point. The others are averaged in, and the mean is unsound if they are the majority.", "By our own rule, a cell is partly crystallised if its cations' strongest Bragg peak is over half a perfect crystal's. Glassy ones have 0.15 to 0.4 of it, and some lie between.", "The hybrid's gaps of these glasses can miss those of real films by about 2 eV either way. Silica's is 9.9 eV against a measured 8.9 (Afanas'ev and Stesmans, 2000).", "The quick quench leaves defects in some films, such as molecules of water, or silicon with under four anions."], "this_stack": {"electron_barrier_ev": 0.085, "hole_barrier_ev": 2.959, "r2scan_gap_at_one_k_point_ev": 1.279}, "mean_of_all_stacks": {"electron_barrier_ev": -0.067, "hole_barrier_ev": 3.11, "percent_with_a_gap": 100.0}, "partly_crystallised": false, "strongest_bragg_peak_of_the_cations": 0.264, "closest_pair_across_without_hydrogen": {"atoms": "Se–O", "angstrom": 2.81}, "hydrogens_on_no_anion": 0, "oxygens_with_two_or_more_hydrogens": 1, "quench_ps": 14.7, "structure_from_learned_potential": {"lattice_angstrom": [[11.424, 0.0, 0.0], [-5.712, 9.894, 0.0], [0.0, 0.0, 24.201]], "sites_fractional": [["W", 0.177, 0.6794, 0.0739], ["Se", 0.8425, 0.3456, 0.0042], ["Se", 0.8451, 0.3483, 0.1399], ["W", 0.3429, 0.0117, 0.0747], ["Se", 0.0101, 0.6799, 0.0054], ["Se", 0.0091, 0.6781, 0.1425], ["W", 0.1754, 0.1796, 0.075], ["Se", 0.842, 0.8444, 0.0055], ["Se", 0.8414, 0.845, 0.143], ["W", 0.3426, 0.5122, 0.0742], ["Se", 0.0091, 0.1774, 0.0053], ["Se", 0.0071, 0.1792, 0.1426], ["W", 0.5087, 0.8448, 0.074], ["Se", 0.1775, 0.5134, 0.0047], ["Se", 0.1752, 0.5121, 0.1424], ["W", 0.5084, 0.3455, 0.0742], ["Se", 0.1766, 0.0134, 0.0075], ["Se", 0.1751, 0.0115, 0.1435], ["W", 0.6749, 0.6781, 0.0741], ["Se", 0.3416, 0.3448, 0.0059], ["Se", 0.3423, 0.3459, 0.1435], ["W", 0.8414, 0.0111, 0.0739], ["Se", 0.509, 0.6782, 0.0052], ["Se", 0.5088, 0.6789, 0.1431], ["W", 0.6758, 0.179, 0.0733], ["Se", 0.343, 0.8462, 0.0054], ["Se", 0.3424, 0.8449, 0.1431], ["W", 0.8423, 0.5132, 0.0728], ["Se", 0.5083, 0.1784, 0.0054], ["Se", 0.5092, 0.1791, 0.1424], ["W", 0.0083, 0.8451, 0.0747], ["Se", 0.674, 0.5116, 0.0048], ["Se", 0.6765, 0.5119, 0.1425], ["W", 0.0106, 0.3463, 0.0728], ["Se", 0.6752, 0.0112, 0.005], ["Se", 0.6752, 0.0125, 0.1422], ["Ti", 0.8291, 0.3619, 0.7299], ["O", 0.9915, 0.507, 0.7585], ["O", 0.8392, 0.8911, 0.6175], ["O", 0.5214, 0.9242, 0.7803], ["O", 0.2484, 0.9364, 0.7506], ["Ti", 0.5343, 0.8605, 0.5023], ["O", 0.119, 0.3476, 0.5606], ["O", 0.6465, 0.796, 0.5232], ["O", 0.429, 0.2612, 0.579], ["O", 0.0647, 0.8712, 0.892], ["Ti", 0.2239, 0.8877, 0.6771], ["Ti", 0.043, 0.6622, 0.5263], ["O", 0.6058, 0.2624, 0.4584], ["Ti", 0.3872, 0.7661, 0.8073], ["O", 0.006, 0.7578, 0.7978], ["Ti", 0.431, 0.0955, 0.5573], ["O", 0.4906, 0.0004, 0.5078], ["O", 0.5648, 0.4954, 0.361], ["Ti", 0.7423, 0.184, 0.3054], ["Ti", 0.2207, 0.4159, 0.4375], ["O", 0.959, 0.1019, 0.7025], ["O", 0.6167, 0.9242, 0.6647], ["Ti", 0.8443, 0.9442, 0.445], ["O", 0.6845, 0.9877, 0.4524], ["O", 0.1935, 0.6778, 0.2745], ["Hf", 0.331, 0.9168, 0.4356], ["O", 0.4493, 0.7367, 0.3232], ["O", 0.1377, 0.3904, 0.7288], ["O", 0.6065, 0.2293, 0.3224], ["O", 0.0326, 0.2857, 0.4534], ["O", 0.9945, 0.7843, 0.56], ["Ti", 0.776, 0.41, 0.4935], ["O", 0.5518, 0.6772, 0.6383], ["O", 0.2847, 0.0706, 0.8504], ["O", 0.2718, 0.0212, 0.3837], ["O", 0.917, 0.0588, 0.3897], ["O", 0.7408, 0.4998, 0.428], ["O", 0.3055, 0.4626, 0.287], ["Ti", 0.2399, 0.5397, 0.5608], ["Ti", 0.3906, 0.3891, 0.3408], ["O", 0.8021, 0.2248, 0.3875], ["O", 0.4592, 0.147, 0.7009], ["Ti", 0.9327, 0.811, 0.6297], ["O", 0.6615, 0.2343, 0.7648], ["O", 0.5141, 0.0277, 0.3945], ["Ti", 0.9487, 0.2231, 0.5182], ["Hf", 0.5718, 0.8782, 0.3699], ["Ti", 0.5666, 0.3115, 0.727], ["O", 0.3547, 0.3844, 0.8649], ["O", 0.8537, 0.7819, 0.4517], ["Hf", 0.2593, 0.5994, 0.332], ["Ti", 0.2283, 0.1502, 0.4236], ["Ti", 0.6394, 0.6083, 0.6768], ["O", 0.0881, 0.9282, 0.6619], ["O", 0.0743, 0.0069, 0.457], ["O", 0.3893, 0.492, 0.5629], ["O", 0.1729, 0.8092, 0.4895], ["O", 0.7123, 0.3605, 0.6679], ["Hf", 0.5305, 0.5541, 0.821], ["O", 0.9325, 0.2444, 0.3016], ["Ti", 0.984, 0.2443, 0.3705], ["Ti", 0.9403, 0.6452, 0.7414], ["O", 0.8983, 0.0526, 0.5097], ["Ti", 0.1868, 0.8907, 0.8203], ["O", 0.693, 0.8085, 0.3929], ["Ti", 0.1312, 0.2337, 0.7108], ["Ti", 0.4425, 0.7594, 0.639], ["O", 0.7262, 0.2202, 0.2323], ["O", 0.4844, 0.3509, 0.7885], ["O", 0.353, 0.5105, 0.3883], ["O", 0.3866, 0.8758, 0.675], ["Ti", 0.2118, 0.8326, 0.3065], ["O", 0.1196, 0.6004, 0.572], ["O", 0.7595, 0.1731, 0.6886], ["O", 0.8209, 0.4423, 0.5709], ["Hf", 0.5852, 0.6069, 0.5429], ["O", 0.6706, 0.0075, 0.31], ["O", 0.8583, 0.1811, 0.5924], ["Ti", 0.8137, 0.3084, 0.6182], ["Hf", 0.2608, 0.2788, 0.5696], ["O", 0.3592, 0.9933, 0.2845], ["O", 0.4146, 0.7577, 0.566], ["O", 0.6229, 0.4377, 0.5231], ["O", 0.3119, 0.0696, 0.492], ["O", 0.3027, 0.9744, 0.5989], ["Hf", 0.5597, 0.0398, 0.7148], ["Ti", 0.6693, 0.1468, 0.4392], ["O", 0.9491, 0.5358, 0.4761], ["O", 0.2435, 0.7692, 0.3743], ["O", 0.6102, 0.2064, 0.5882], ["O", 0.7705, 0.4877, 0.7524], ["O", 0.9551, 0.4122, 0.6636], ["O", 0.0954, 0.7049, 0.6886], ["O", 0.7039, 0.5884, 0.6029], ["O", 0.1099, 0.4377, 0.3758], ["Ti", 0.5598, 0.4067, 0.4379], ["Ti", 0.3207, 0.2276, 0.8213], ["Ti", 0.1465, 0.5455, 0.7063], ["O", 0.4155, 0.2669, 0.3963], ["Hf", 0.8145, 0.0383, 0.6485], ["Ti", 0.1285, 0.9574, 0.5191], ["O", 0.3843, 0.261, 0.2921], ["O", 0.23, 0.269, 0.6511], ["O", 0.5682, 0.5696, 0.4599], ["O", 0.826, 0.6831, 0.3387], ["Ti", 0.4265, 0.1453, 0.3285], ["O", 0.8414, 0.7011, 0.6916], ["O", 0.1833, 0.247, 0.3765], ["O", 0.45, 0.6659, 0.8416], ["O", 0.6924, 0.6195, 0.8651], ["O", 0.5922, 0.6252, 0.7479], ["O", 0.5367, 0.4199, 0.6713], ["O", 0.432, 0.793, 0.4427], ["O", 0.2713, 0.8066, 0.8466], ["O", 0.2471, 0.5488, 0.487], ["O", 0.8041, 0.2551, 0.4975], ["O", 0.0624, 0.8392, 0.2939], ["O", 0.2761, 0.5957, 0.647], ["Ti", 0.6141, 0.3796, 0.6004], ["O", 0.1303, 0.0798, 0.5639], ["O", 0.1928, 0.1867, 0.7738], ["Ti", 0.7316, 0.6683, 0.403], ["O", 0.2737, 0.2953, 0.4782], ["O", 0.2796, 0.6589, 0.7534], ["H", 0.6485, 0.2308, 0.2271], ["H", 0.7801, 0.6027, 0.3164], ["H", 0.9715, 0.7843, 0.3108], ["H", 0.2727, 0.4177, 0.2521], ["H", 0.1141, 0.9302, 0.9229], ["H", 0.2949, 0.4011, 0.8871], ["H", 0.7827, 0.6606, 0.8503], ["H", 0.0109, 0.7819, 0.9077]]}, "structure_after_r2scan": {"lattice_angstrom": [[11.424, 0.0, 0.0], [-5.712, 9.894, 0.0], [0.0, 0.0, 24.201]], "sites_fractional": [["W", 0.2174, 0.7141, 0.0731], ["Se", 0.8838, 0.3808, 0.0034], ["Se", 0.8858, 0.3816, 0.1411], ["W", 0.3831, 0.0461, 0.073], ["Se", 0.0501, 0.7135, 0.0044], ["Se", 0.0502, 0.7133, 0.1423], ["W", 0.216, 0.2136, 0.0734], ["Se", 0.8819, 0.8795, 0.0047], ["Se", 0.883, 0.8803, 0.1426], ["W", 0.3837, 0.548, 0.0733], ["Se", 0.0499, 0.213, 0.0039], ["Se", 0.0497, 0.2144, 0.1422], ["W", 0.5502, 0.8804, 0.0732], ["Se", 0.218, 0.5481, 0.0037], ["Se", 0.2166, 0.5471, 0.1422], ["W", 0.5501, 0.3803, 0.073], ["Se", 0.2167, 0.0473, 0.0049], ["Se", 0.2167, 0.0467, 0.1425], ["W", 0.7161, 0.7131, 0.0736], ["Se", 0.383, 0.3807, 0.0048], ["Se", 0.3833, 0.3805, 0.1423], ["W", 0.883, 0.0469, 0.0733], ["Se", 0.5505, 0.7138, 0.0041], ["Se", 0.55, 0.7141, 0.1427], ["W", 0.7176, 0.2142, 0.0728], ["Se", 0.3838, 0.8802, 0.0039], ["Se", 0.3836, 0.8802, 0.1425], ["W", 0.8837, 0.547, 0.0728], ["Se", 0.55, 0.2135, 0.0039], ["Se", 0.5494, 0.213, 0.1412], ["W", 0.0495, 0.88, 0.0736], ["Se", 0.7166, 0.5471, 0.0042], ["Se", 0.717, 0.5461, 0.1424], ["W", 0.0511, 0.3811, 0.0723], ["Se", 0.7168, 0.0469, 0.004], ["Se", 0.7168, 0.0478, 0.1422], ["Ti", 0.8164, 0.3552, 0.7286], ["O", 0.9809, 0.5013, 0.7575], ["O", 0.8259, 0.8811, 0.6188], ["O", 0.506, 0.9163, 0.7795], ["O", 0.2374, 0.9249, 0.7507], ["Ti", 0.5233, 0.8495, 0.5009], ["O", 0.11, 0.3388, 0.5609], ["O", 0.6375, 0.7851, 0.5204], ["O", 0.4205, 0.2529, 0.5794], ["O", 0.0599, 0.8865, 0.89], ["Ti", 0.2121, 0.8806, 0.6774], ["Ti", 0.0337, 0.6553, 0.5271], ["O", 0.5946, 0.2502, 0.4588], ["Ti", 0.3725, 0.758, 0.8071], ["O", 0.994, 0.7484, 0.7991], ["Ti", 0.4232, 0.0868, 0.5564], ["O", 0.4785, 0.9873, 0.5081], ["O", 0.5502, 0.4776, 0.3608], ["Ti", 0.737, 0.1773, 0.3048], ["Ti", 0.2094, 0.4035, 0.4387], ["O", 0.9482, 0.0931, 0.7041], ["O", 0.6046, 0.9148, 0.6661], ["Ti", 0.8256, 0.9256, 0.4463], ["O", 0.6717, 0.9769, 0.4508], ["O", 0.1802, 0.6631, 0.2755], ["Hf", 0.3181, 0.9022, 0.4351], ["O", 0.4372, 0.7219, 0.3238], ["O", 0.1266, 0.3817, 0.7292], ["O", 0.5967, 0.2176, 0.3243], ["O", 0.0221, 0.2708, 0.4538], ["O", 0.9866, 0.7771, 0.5623], ["Ti", 0.7623, 0.399, 0.4929], ["O", 0.5399, 0.6698, 0.6397], ["O", 0.2848, 0.065, 0.8488], ["O", 0.2582, 0.007, 0.385], ["O", 0.9059, 0.0427, 0.3925], ["O", 0.7287, 0.4851, 0.4263], ["O", 0.2892, 0.4454, 0.2876], ["Ti", 0.2285, 0.5303, 0.5602], ["Ti", 0.3735, 0.3705, 0.3402], ["O", 0.7929, 0.2122, 0.3865], ["O", 0.4449, 0.1386, 0.7003], ["Ti", 0.9253, 0.8069, 0.6314], ["O", 0.6476, 0.2247, 0.7637], ["O", 0.5009, 0.0166, 0.3942], ["Ti", 0.937, 0.2104, 0.5181], ["Hf", 0.5612, 0.8699, 0.3671], ["Ti", 0.5522, 0.3018, 0.7275], ["O", 0.3441, 0.3764, 0.8665], ["O", 0.8369, 0.765, 0.4505], ["Hf", 0.2471, 0.5856, 0.3318], ["Ti", 0.2159, 0.1339, 0.4257], ["Ti", 0.6282, 0.6018, 0.6775], ["O", 0.0788, 0.9267, 0.6635], ["O", 0.0684, 0.9907, 0.4607], ["O", 0.3803, 0.4842, 0.5623], ["O", 0.1666, 0.8003, 0.4914], ["O", 0.6983, 0.3497, 0.6674], ["Hf", 0.5153, 0.5446, 0.8219], ["O", 0.9243, 0.2239, 0.302], ["Ti", 0.9801, 0.2282, 0.3699], ["Ti", 0.9317, 0.639, 0.7416], ["O", 0.8837, 0.039, 0.5097], ["Ti", 0.1758, 0.8833, 0.821], ["O", 0.6774, 0.7953, 0.392], ["Ti", 0.1209, 0.2242, 0.7123], ["Ti", 0.4302, 0.7504, 0.639], ["O", 0.7381, 0.2475, 0.2363], ["O", 0.4702, 0.3435, 0.788], ["O", 0.3407, 0.4942, 0.3893], ["O", 0.3749, 0.8715, 0.6721], ["Ti", 0.1978, 0.8172, 0.307], ["O", 0.1061, 0.5886, 0.5724], ["O", 0.7474, 0.164, 0.6883], ["O", 0.8035, 0.4276, 0.5715], ["Hf", 0.5742, 0.5953, 0.54], ["O", 0.6573, 0.9986, 0.3067], ["O", 0.8505, 0.1711, 0.5935], ["Ti", 0.7979, 0.2935, 0.6173], ["Hf", 0.2521, 0.2716, 0.571], ["O", 0.3495, 0.9767, 0.2874], ["O", 0.4047, 0.7468, 0.5655], ["O", 0.6126, 0.4276, 0.5219], ["O", 0.3068, 0.0643, 0.4921], ["O", 0.2836, 0.9645, 0.5949], ["Hf", 0.5463, 0.0318, 0.7143], ["Ti", 0.6607, 0.1367, 0.4373], ["O", 0.9363, 0.5278, 0.4779], ["O", 0.2304, 0.7544, 0.375], ["O", 0.5982, 0.1908, 0.5896], ["O", 0.7599, 0.4798, 0.7517], ["O", 0.9404, 0.4026, 0.664], ["O", 0.0817, 0.6987, 0.6868], ["O", 0.6866, 0.574, 0.6022], ["O", 0.0991, 0.4222, 0.3761], ["Ti", 0.5477, 0.3926, 0.4364], ["Ti", 0.3105, 0.2202, 0.8233], ["Ti", 0.1331, 0.534, 0.7057], ["O", 0.4023, 0.2512, 0.3967], ["Hf", 0.8031, 0.0295, 0.6505], ["Ti", 0.1283, 0.9523, 0.5245], ["O", 0.3706, 0.244, 0.2929], ["O", 0.2215, 0.2614, 0.6528], ["O", 0.5557, 0.557, 0.458], ["O", 0.8057, 0.6685, 0.3352], ["Ti", 0.4168, 0.1304, 0.3297], ["O", 0.8295, 0.6924, 0.6913], ["O", 0.1704, 0.2305, 0.3767], ["O", 0.4374, 0.6599, 0.8399], ["O", 0.6772, 0.6117, 0.865], ["O", 0.5784, 0.6127, 0.7483], ["O", 0.5265, 0.4122, 0.6716], ["O", 0.4215, 0.7818, 0.4415], ["O", 0.2565, 0.7968, 0.8472], ["O", 0.2341, 0.5401, 0.4865], ["O", 0.7935, 0.2441, 0.4972], ["O", 0.0485, 0.8246, 0.2961], ["O", 0.2641, 0.5868, 0.6467], ["Ti", 0.6035, 0.3732, 0.6018], ["O", 0.1176, 0.0746, 0.5652], ["O", 0.1815, 0.1772, 0.7754], ["Ti", 0.7141, 0.6537, 0.4005], ["O", 0.2625, 0.2832, 0.4791], ["O", 0.2655, 0.6533, 0.7521], ["H", 0.6743, 0.2793, 0.2355], ["H", 0.7605, 0.59, 0.3117], ["H", 0.9548, 0.7692, 0.3103], ["H", 0.2571, 0.4035, 0.2521], ["H", 0.1132, 0.9451, 0.9204], ["H", 0.3061, 0.389, 0.9001], ["H", 0.7693, 0.6511, 0.8526], ["H", 0.9919, 0.8024, 0.9064]]}, "definitions": "The barrier for holes is the channel's valence edge less the insulator's, and that for electrons is the insulator's conduction edge less the channel's. By our own rule, the glass's valence edge passes over one filled level for every 20 anions, which in oxides usually puts it 0.2 to 0.7 eV under the highest, and with nitrogen can put it further. Its conduction edge passes over up to as many empty levels that are spread over fewer than ten atoms.", "run_times": ["r²SCAN and HSE06 on the channel in our DFT code, 2 runs (3 to 12 atoms): 24 to 45 s each on 16 vCPUs (AMD EPYC, Intel Xeon).", "melt, quench and vibrations of the glass with PET-MAD, 6 runs (105 atoms): 1,801 to 2,863 s each on 4 vCPUs (AMD EPYC).", "r²SCAN relaxation of the glass in our DFT code, 6 runs (105 atoms): 238 to 705 s each on 16 vCPUs (AMD EPYC, Intel Xeon).", "levels of the glass in our DFT code, once with HSE06 and twice with dielectric-dependent PBE0, 6 runs (105 atoms): 349 to 1,155 s each on 16 vCPUs (AMD EPYC, Intel Xeon).", "melt and quench of the film with PET-MAD, 16 runs (132 atoms): 1,188 to 2,340 s each on 4 vCPUs (AMD EPYC, Intel Xeon).", "relaxation of the sheet on the film with PET-MAD and D3, 16 runs (168 atoms): 568 to 807 s each on 4 vCPUs (AMD EPYC).", "r²SCAN+rVV10 relaxation of the stack in our DFT code, 16 runs (168 atoms): 85 to 200 s each on 16 vCPUs (AMD EPYC, Intel Xeon)."]}